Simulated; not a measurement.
{"material": "amorphous Ge₂₁Se₄₂S₃₇", "family": "infrared chalcogenide glasses", "design": {"base": "Se", "second": "Ge", "second_percent": 21, "third": "S", "third_percent": 37, "fourth": null, "fourth_percent": 0}, "nominal_atomic_percent": {"Ge": 21.0, "S": 37.0, "Se": 42.0}, "method": "A learned potential (a NEP) cooled 6 melts of about 100 atoms (starting temperature 1200 K) at 0.7 K/ps, under 0.3 GPa, and another, PET-MAD, annealed them. r²SCAN+rVV10 then relaxed each glass's atoms and volume at 0 K. The melts were cooled under a load, which was chosen to bring six trial glasses near their measured densities. So fast a quench leaves more disorder than a real glass has, and the composition may really crystallise or unmix. VASP then calculated the cells in r²SCAN+rVV10 at one k-point, without spin. A cell counts as relaxed if no force is over 0.15 eV/Å. A learned potential proposes how the ions follow a strain or a field, and directions in which it slides are pinned. That can leave one cell's modulus a fifth too high. The moduli are Voigt's averages, an upper bound. Neighbours are counted within 0.4 Å of the sum of their covalent radii but not across four-membered rings, and their means are over the atoms. The mean bond length averages each kind of bond's median. The formation energy is from the elements' crystals and molecules, whose runs had their own cutoff and k-meshes, with no correction. The electrons' responses are plain r²SCAN's. The spectrum is of independent electrons on a finer mesh, with the empty bands raised by HSE06's shift. Tauc's line is fitted where α is 100,000 to 400,000 per cm. The index is at 1550 nm, from that spectrum alone. The index leaves out the defects' absorption, below the Tauc gap or under 0.25 eV in r²SCAN. A nearly gapless cell's index can be a fifth from the others'.", "check_against_measurements": {"summary": "Against measurements on chalcogenide films and glasses, this method's mean error, and its root-mean-square error in a change, were: density 3% low and 4% (32 cases, and 1 with no value); Young's modulus 14% low and 20% (32 cases); index 7% high and 11% (18 cases); dielectric constant κ 4% high and 24% (8 cases, and 2 with no value); Tauc gap 22% low and 29% (27 cases). Over amorphous materials of all sorts, they were 1% high and 2% for 50 bond lengths, and 1% high and 13% for 53 coordination numbers. Between like materials the Tauc gap did no better than predicting no change. There were too few cases to judge dielectric constant κ. No formation energy or thermal conductivity was compared.", "properties": {"density": {"bar": "met", "least_change_taken_as_resolved": "10%"}, "Young's modulus": {"bar": "missed, with an error in a change of 20%, against a bar of 13% and 44% for predicting no change", "least_change_taken_as_resolved": "22%"}, "refractive index": {"bar": "missed, with an error in a change of 11%, against a bar of 3.5% and 22% for predicting no change", "least_change_taken_as_resolved": "13%"}, "mean bond length": {"bar": "missed, with an error in a change of 2.7% among films, against a bar of 2% and 22% for predicting no change", "least_change_taken_as_resolved": "4%"}, "mean coordination number": {"bar": "missed, with an error in a change of 13% (15% among films), against a bar of 10% and 69% for predicting no change", "least_change_taken_as_resolved": "17%"}}, "failed": {"Tauc gap, between like materials": "an error in a change of 29%, against a bar of 9% and 24% for predicting no change"}}, "remarks": ["Tauc's line is fitted to the cells' mean r²SCAN spectrum of independent electrons, raised by that much, where α is 100,000 to 400,000 cm⁻¹."], "density_g_per_cm3": {"mean": 3.378, "standard_error": 0.023, "cells": 6}, "youngs_modulus_gpa": {"mean": 11.988, "standard_error": 0.629, "cells": 6}, "refractive_index": {"mean": 2.244, "standard_error": 0.01, "cells": 4}, "static_dielectric_constant": {"mean": 6.35, "standard_error": 0.071, "cells": 4}, "tauc_gap_ev": {"mean": 2.01, "standard_error": 0.063, "cells": 4}, "mean_coordination": {"mean": 2.42, "standard_error": 0.0, "cells": 6}, "mean_bond_length_angstrom": {"mean": 2.286, "standard_error": 0.0, "cells": 6}, "formation_energy_ev_per_atom": {"mean": -0.127, "standard_error": 0.002, "cells": 6}, "reuss_lower_bound_on_youngs_modulus_gpa": 9.69, "neighbours": {"Ge": {"S": {"number": 2.262, "median_distance_angstrom": 2.243}, "Se": {"number": 1.738, "median_distance_angstrom": 2.379}}, "S": {"Ge": {"number": 1.284, "median_distance_angstrom": 2.243}, "S": {"number": 0.252, "median_distance_angstrom": 2.041}, "Se": {"number": 0.464, "median_distance_angstrom": 2.213}}, "Se": {"Ge": {"number": 0.869, "median_distance_angstrom": 2.379}, "S": {"number": 0.409, "median_distance_angstrom": 2.213}, "Se": {"number": 0.722, "median_distance_angstrom": 2.355}}}, "spectrum": {"note": "Near and below the gap it includes the defect states that so fast a quench leaves.", "photon_energy_ev": [1.0, 1.5, 2.0, 2.5, 3.0, 3.5, 4.0, 4.5, 5.0], "epsilon_2": [0.0, 0.0, 0.002, 0.394, 2.091, 3.744, 4.64, 4.961, 4.507]}, "notes_on_the_results": {"remarks": ["HSE06's highest filled and lowest empty levels at Γ, which may be a defect's, lie 2.32, 2.44, 2.14, 2.20 eV apart in the cells. It puts the six levels on each side of the gap 0.70 eV further apart, on average, than r²SCAN does.", "The cells' own indices are 2.242, 2.255, 2.261, 2.218, and those cells' mean density is 3.394 g/cm³."]}, "run_times": ["melt and quench on a learned NEP in LAMMPS, and an anneal on PET-MAD-S 1.6, 6 runs (100 atoms): 979 to 1,046 s each on 4 vCPUs (AMD EPYC).", "r²SCAN+rVV10 relaxation in VASP, 6 runs (100 atoms): 291 to 3,362 s each on 16 vCPUs (AMD EPYC, Intel Xeon).", "r²SCAN response to a field in VASP, 4 runs (100 atoms): 950 to 3,605 s each on 16 vCPUs (AMD EPYC, Intel Xeon).", "r²SCAN+rVV10 force constants in VASP, 4 runs (100 atoms): 638 to 1,057 s each on 16 vCPUs (AMD EPYC).", "r²SCAN+rVV10 elastic constants in VASP, 6 runs (100 atoms): 756 to 1,438 s each on 16 vCPUs (AMD EPYC, Intel Xeon).", "HSE06 levels in VASP, 4 runs (100 atoms): 134 to 178 s each on 16 vCPUs (Intel Xeon).", "r²SCAN optical spectrum in VASP, 4 runs (100 atoms): 353 to 997 s each on 16 vCPUs (AMD EPYC, Intel Xeon)."]}